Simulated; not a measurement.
{"formula": "Th2CoNiSi4", "space_group": "Amm2", "property": "electric field gradients and quadrupole couplings", "method": {"name": "r²SCAN", "program": "our DFT code", "known_error": "In our tests on 74 crystals, 83 quadrupole couplings of various elements lay typically 10% from the measured ones, and within 25% four times in five, though small ones can be far off."}, "notes": ["The gradients are for atoms at rest. Vzz is the tensor's principal value of largest size. A coupling is the size of eQVzz/h, for the isotope's tabulated quadrupole moment Q (Stone, IAEA, INDC(NDS)-0833, 2021). A site's number counts its element's sites in the structure's order.", "Spin–orbit coupling is left out, which can move the gradients at and beside Th. In our tests it moved some heavy elements' by next to nothing, and Bi's in Bi₂Se₃ by over half.", "The gradient at Ni is less sure than the known error says. In our repeats of gradients over 0.3 × 10²¹ V/m² that passed our other checks, our DFT code's and VASP's sizes differed by over a quarter at 17 of 48 sites of Ni and 12 of 44 of Ir, against 4% of all others.", "We haven't compared a gradient at Th1 and Th2 with measurement, so the known error doesn't cover it."], "caution": "Some of these results are doubtful; see the notes after them.", "structure": {"cell": {"a": 4.081, "b": 4.131, "c": 16.37}, "sites": [["Th", "2a", 0, 0, 0], ["Th", "2b", 0.5, 0, 0.2157], ["Co", "2a", 0, 0, 0.7902], ["Ni", "2b", 0.5, 0, 0.4289], ["Si", "2a", 0, 0, 0.3567], ["Si", "2a", 0, 0, 0.6508], ["Si", "2b", 0.5, 0, 0.5697], ["Si", "2b", 0.5, 0, 0.8577]], "relaxed_in": "r²SCAN", "starting_structure": "a guess, made by putting other elements into another crystal's structure, and relaxing or resizing it with learned potentials"}, "values": {"sites": {"Th1": {"Vzz_1e21_V_per_m2": 7.04, "asymmetry": 0.9, "isotope": "229Th", "quadrupole_coupling_size_MHz": 529, "highest_NQR_line_MHz": 142}, "Th2": {"Vzz_1e21_V_per_m2": 14.3, "asymmetry": 0.38, "isotope": "229Th", "quadrupole_coupling_size_MHz": 1076, "highest_NQR_line_MHz": 314}, "Co": {"Vzz_1e21_V_per_m2": -0.2, "asymmetry": 0.74, "Vzz_axis": "along a", "isotope": "59Co", "quadrupole_coupling_size_MHz": 1.98, "highest_NQR_line_MHz": 0.4}, "Ni": {"Vzz_1e21_V_per_m2": -0.07, "asymmetry": 0.37, "isotope": "61Ni", "quadrupole_coupling_size_MHz": 0.291, "highest_NQR_line_MHz": 0.149}, "Si1": {"Vzz_1e21_V_per_m2": -3.61, "asymmetry": 0.62}, "Si2": {"Vzz_1e21_V_per_m2": 2.91, "asymmetry": 0.11}, "Si3": {"Vzz_1e21_V_per_m2": 3.02, "asymmetry": 0.05}, "Si4": {"Vzz_1e21_V_per_m2": -3.75, "asymmetry": 0.88}}}, "ground_state": {"method": "r²SCAN", "program": "our DFT code", "energy_above_hull_meV_per_atom": 0, "magnetic_order": "none"}, "notes_on_the_results": {"notes": ["At Co, a coarser mesh of k-points changes the gradient by 19%.", "By Löwdin's projections, Co's d orbitals hold 8.03 electrons, and dxy + dx²−y² − (dxz + dyz)/2 − dz² is +0.01, with z along the axis of Vzz. These counts move charge from anions to cations, so they compare only between sites with like neighbours, and to about 0.03 electron. A positive imbalance makes Vzz more positive, but uneven p orbitals, which aren't counted, often outweigh it.", "At Th1, Th2, Ni, Si1, Si2, Si3 and Si4, a coarser mesh of k-points may change the gradient by up to a quarter, or by 0.04 × 10²¹ V/m² where it is small.", "Where the asymmetry is near 1, Vzz's sign and axis say little."]}, "run_times": {"this_property": ["Our DFT code, r²SCAN single point with electric field gradients, 2 runs (8 atoms): 14 s (1,280 k-points) and 87 s (2,940 k-points) on 16 vCPUs.", "Our DFT code, r²SCAN single point (8 atoms, 630 k-points): 25 s on 4 vCPUs (AMD EPYC).", "Together these used 29 vCPU-minutes."]}}